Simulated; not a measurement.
{"material": "amorphous SiO₂/largely crystalline HfO₂ with an oxide layer of 50% Dy and 50% P", "family": "dipole layers between amorphous silica and largely crystalline hafnia", "design": {"dopant": "Dy", "codopant": "P", "share": 50}, "added_cations_1e14_per_cm2": {"Dy": 3.63, "P": 3.63}, "method": "Learned potentials made this structure. NEP89 quenched the two films, and PET-MAD relaxed them, and then, with every mass set to 25 u, melted the middle of the stack at 5000 K, held it at 3200 K for 4.5 ps, cooled it to 1400 K in 9 ps and then to 100 K, and relaxed it. r²SCAN in our DFT code at 500 eV (PAW, Γ point, dipole correction) then relaxed it for up to 12 steps, towards 0.12 eV/Å. Atoms tagged 0 stayed where the potentials put them, and those tagged 2 moved as one body. The undoped stacks' and crystalline oxides' values were calculated beforehand in our DFT code, with the same PAW files. A threshold shift is the vacuum step of a blank, which is the same stack with a layer of HfO₂, less this stack's. The learned potential is poor for open 4f shells, so it melted Y in place of Dy, and only the DFT relaxation tells the two apart. There Dy is trivalent, with its 4f electrons held in the core, so their levels are left out of the gap. In trials with P alone, no chain of bonds joined the silica to the hafnia in 3 of 16 cells. The shift of such a cell is that of two separate faces with the oxide between them, and not of a bonded gate stack.", "check_against_measurements": "This method missed its check: for six elements, differences between mean shifts were 0.32 V off, where 0.25 was allowed and predicting no change gives 0.44. That supports a large change's direction, and not its size. The other quantities are unchecked. Measured with Dy alone, in other stacks: about −0.25 V from a 1 nm cap, of which an unknown share reached the interface (Van Elshocht et al., Journal of Vacuum Science and Technology B 27, 209, 2009). No measured shift was compared for P.", "limits": "There is no silicon channel, gate metal or fixed charge, and the layer was put at the interface by hand. The potentials have no explicit long-range electrostatics. PET-MAD's energies favour large dipoles more than r²SCAN's do, so it probably exaggerates differences between layers. The slab's free faces can set its gap. The melt's height is fixed by an assumed volume for each oxide, which the added thickness mostly repeats.", "note": "This is one small glass. Its step scatters from glass to glass by 0.6 to 1.2 V, depending on the layer, so only the mean of many is a prediction. A state's shares are as our DFT code divides it among the atoms, and another division would give other shares.", "caution": "Some of these results are doubtful; see the notes after them.", "zero_of_the_shifts": "The blank only adds HfO₂ to HfO₂, which should shift nothing, yet its vacuum step lies 0.26 ± 0.05 V from that of the stack with no layer, for an unknown cause. So the zero of these shifts is unsure by about that much, and those from the blank were mostly more negative than the measured ones. This layer's mean shift is negative from the blank and positive from the stack with no layer, so the calculation doesn't show which way it moves a threshold.", "threshold_shift_of_all_cells_V": {"mean": -0.204, "standard_error": 0.08, "cells": 128, "mean_from_the_stack_with_no_layer": 0.061}, "r2SCAN": {"vacuum_step_hafnia_less_silica_eV": -0.394, "slab_gap_eV": 4.18, "highest_filled_state_shares": {"Si": 0.0, "O": 0.95, "Hf": 0.04, "Dy": 0.0, "P": 0.0}, "lowest_empty_state_shares": {"Si": 0.09, "O": 0.6, "Hf": 0.01, "Dy": 0.3, "P": 0.0}, "threshold_shift_V": -1.385, "largest_force_left_eV_per_angstrom": 0.079, "dopants": {"Dy": {"effective_coordination_number": 4.58, "oxygen_bond_angstrom": 2.212, "share_of_its_oxygens_on_Si": 0.29, "share_of_its_oxygens_on_Hf": 0.29}, "P": {"effective_coordination_number": 3.95, "oxygen_bond_angstrom": 1.542, "share_of_its_oxygens_on_Si": 0.0, "share_of_its_oxygens_on_Hf": 0.56}}, "Si_O_Si_bridges": 46, "oxygens_on_one_Si": 4, "O_O_bonds": 0}, "structure_from_the_learned_potentials": {"cell_angstrom": [10.5, 10.5, 30.0], "elements": "Si O O Si O O O O O O O O O O Si O O O O Si O Si O Si O O O Si O O Si O Si Si O O O O O Si O O Si Si Si Si Si O O O O O O Si Si O O O Si Si Si Si O O O O O O Si Si O O O O O Hf O O Hf Hf O O O Hf Hf O Hf O Hf O O Hf O O O O O O O O O O Hf Hf O Hf O Hf Hf Hf O O Hf O O O O O O O O Hf O O O O O O Hf O O Hf O Hf Hf O Hf O Hf Hf Hf O O O O O O O O Dy O O O P O Dy P O O O Dy P O O P O O Dy", "tags": "011000001100101101111111010100100110011011101011111001101100001100000110122221121212221222111222221221211121111121112211121121211222111122212122111111111111111111111111", "positions_angstrom": [[5.218, 5.362, 8.079], [1.893, 6.516, 11.789], [6.932, 3.215, 9.789], [4.324, 3.213, 6.191], [1.137, 1.319, 6.006], [6.629, 0.207, 6.209], [0.399, 10.289, 8.161], [4.559, 6.758, 7.52], [2.322, 4.574, 9.898], [2.656, 2.335, 13.179], [2.836, 3.386, 5.549], [2.194, 7.564, 6.736], [1.044, 8.537, 10.061], [7.838, 1.337, 8.326], [1.437, 3.273, 9.386], [0.151, 6.176, 9.909], [4.456, 1.588, 6.319], [9.047, 9.045, 9.911], [5.0, 7.283, 12.506], [9.244, 1.194, 12.165], [5.561, 5.434, 9.656], [4.477, 9.764, 9.519], [4.036, 0.346, 10.681], [6.816, 4.705, 10.397], [0.028, 6.51, 5.588], [8.958, 10.121, 12.371], [10.154, 7.907, 7.741], [0.664, 7.261, 10.971], [5.563, 3.87, 5.314], [4.366, 4.037, 7.613], [1.445, 2.387, 12.118], [4.326, 9.26, 6.368], [7.028, 4.199, 6.016], [9.655, 5.111, 9.217], [9.975, 7.68, 11.996], [3.38, 8.829, 8.732], [7.637, 2.713, 6.224], [5.451, 8.711, 10.272], [5.063, 2.176, 12.511], [1.472, 2.885, 6.285], [5.149, 6.786, 15.79], [7.401, 8.093, 11.86], [5.803, 8.477, 11.861], [0.607, 7.782, 6.418], [2.203, 4.935, 11.462], [0.201, 0.11, 6.539], [8.808, 8.766, 11.522], [3.57, 4.579, 12.267], [0.313, 1.381, 12.569], [8.423, 2.235, 13.04], [5.56, 9.944, 12.601], [1.792, 2.91, 7.877], [9.182, 0.542, 6.228], [4.03, 3.233, 13.218], [7.59, 1.748, 9.843], [9.522, 5.233, 7.638], [6.581, 0.875, 10.747], [1.772, 2.157, 10.528], [10.381, 8.952, 8.974], [7.81, 1.194, 6.724], [5.103, 0.162, 6.761], [3.623, 8.076, 7.307], [10.364, 3.675, 9.478], [9.025, 1.6, 10.598], [5.194, 0.178, 8.368], [0.514, 9.245, 5.704], [6.644, 5.122, 7.311], [0.252, 3.848, 5.812], [9.777, 5.136, 6.05], [5.271, 0.767, 11.702], [0.988, 4.02, 12.151], [8.309, 4.967, 5.329], [5.565, 1.953, 18.916], [5.482, 8.381, 22.861], [5.484, 5.662, 22.676], [1.986, 6.916, 24.258], [1.985, 5.662, 22.676], [0.418, 1.644, 19.949], [9.05, 5.835, 20.543], [5.48, 1.661, 24.25], [7.209, 9.731, 21.008], [3.731, 0.368, 24.614], [3.847, 9.688, 20.902], [7.232, 9.498, 23.147], [0.233, 4.253, 23.164], [1.98, 3.136, 22.868], [7.248, 8.394, 19.478], [7.229, 2.808, 24.684], [8.979, 1.661, 24.252], [8.982, 3.139, 22.871], [7.575, 4.158, 15.002], [3.78, 3.125, 19.51], [6.94, 3.871, 17.304], [7.232, 8.062, 24.68], [1.976, 0.412, 22.663], [8.986, 5.667, 22.683], [8.979, 0.414, 22.663], [1.984, 8.383, 22.86], [0.412, 6.977, 20.381], [0.23, 2.807, 24.686], [5.481, 0.41, 22.662], [3.745, 1.7, 20.905], [3.732, 4.251, 23.157], [3.818, 8.37, 19.25], [0.18, 4.604, 21.123], [5.454, 5.915, 20.585], [3.734, 8.064, 24.679], [1.934, 5.547, 20.527], [7.241, 3.244, 19.374], [1.988, 0.421, 20.471], [8.833, 7.222, 18.975], [3.766, 4.486, 21.063], [5.483, 6.914, 24.259], [7.237, 7.006, 20.926], [3.653, 6.96, 20.693], [8.753, 1.978, 18.81], [7.229, 0.366, 24.619], [3.736, 5.619, 24.631], [5.616, 9.806, 18.922], [8.93, 9.726, 18.997], [2.882, 1.286, 18.628], [3.733, 9.499, 23.143], [5.288, 4.544, 19.04], [1.889, 3.806, 19.39], [7.233, 5.619, 24.637], [8.976, 4.43, 19.124], [8.983, 8.385, 22.869], [0.195, 9.788, 20.97], [9.072, 0.688, 20.41], [5.483, 3.135, 22.865], [0.24, 5.62, 24.64], [1.979, 1.661, 24.251], [7.173, 4.506, 20.982], [5.537, 0.608, 20.564], [10.482, 3.192, 18.376], [3.713, 8.447, 14.718], [0.234, 9.501, 23.145], [0.228, 0.366, 24.62], [8.985, 6.918, 24.265], [0.063, 8.431, 19.072], [7.232, 4.253, 23.162], [5.6, 7.246, 18.989], [3.73, 2.808, 24.68], [0.237, 8.064, 24.678], [1.948, 9.313, 19.159], [7.162, 1.816, 15.995], [3.54, 0.987, 16.233], [9.294, 3.174, 16.543], [3.553, 3.202, 17.319], [5.625, 0.598, 16.994], [7.268, 1.753, 20.812], [5.851, 9.222, 15.926], [2.482, 5.999, 16.041], [4.636, 8.294, 15.914], [3.85, 8.502, 17.207], [8.409, 4.273, 13.106], [1.589, 6.205, 17.275], [1.26, 2.134, 16.948], [0.65, 5.023, 17.493], [0.754, 7.517, 17.325], [3.778, 6.42, 13.942], [2.728, 1.852, 17.17], [4.441, 4.056, 14.541], [8.287, 5.353, 10.03], [7.82, 3.189, 16.189], [2.556, 6.351, 18.54], [6.735, 4.735, 11.986], [4.942, 4.82, 16.743]]}, "structure_after_r2SCAN": {"cell_angstrom": [10.5, 10.5, 30.0], "elements": "Si O O Si O O O O O O O O O O Si O O O O Si O Si O Si O O O Si O O Si O Si Si O O O O O Si O O Si Si Si Si Si O O O O O O Si Si O O O Si Si Si Si O O O O O O Si Si O O O O O Hf O O Hf Hf O O O Hf Hf O Hf O Hf O O Hf O O O O O O O O O O Hf Hf O Hf O Hf Hf Hf O O Hf O O O O O O O O Hf O O O O O O Hf O O Hf O Hf Hf O Hf O Hf Hf Hf O O O O O O O O Dy O O O P O Dy P O O O Dy P O O P O O Dy", "tags": "011000001100101101111111010100100110011011101011111001101100001100000110122221121212221222111222221221211121111121112211121121211222111122212122111111111111111111111111", "positions_angstrom": [[5.218, 5.362, 8.079], [1.866, 6.454, 11.786], [6.884, 3.172, 9.802], [4.324, 3.213, 6.191], [1.137, 1.319, 6.006], [6.629, 0.207, 6.209], [0.399, 10.289, 8.161], [4.559, 6.758, 7.52], [2.271, 4.545, 9.874], [2.638, 2.249, 13.132], [2.836, 3.386, 5.549], [2.194, 7.564, 6.736], [1.045, 8.49, 10.042], [7.838, 1.337, 8.326], [1.393, 3.241, 9.38], [0.108, 6.134, 9.931], [4.456, 1.588, 6.319], [9.052, 9.05, 9.911], [4.986, 7.194, 12.436], [9.211, 1.16, 12.172], [5.538, 5.403, 9.658], [4.485, 9.748, 9.512], [4.025, 0.301, 10.683], [6.791, 4.667, 10.402], [0.028, 6.51, 5.588], [8.889, 10.093, 12.377], [10.154, 7.907, 7.741], [0.647, 7.229, 10.968], [5.563, 3.87, 5.314], [4.366, 4.037, 7.613], [1.41, 2.32, 12.097], [4.326, 9.26, 6.368], [7.028, 4.199, 6.016], [9.621, 5.08, 9.217], [9.974, 7.681, 11.989], [3.38, 8.829, 8.732], [7.637, 2.713, 6.224], [5.456, 8.678, 10.237], [5.062, 2.097, 12.508], [1.472, 2.885, 6.285], [5.082, 6.664, 15.668], [7.396, 8.031, 11.812], [5.795, 8.399, 11.823], [0.607, 7.782, 6.418], [2.164, 4.874, 11.443], [0.201, 0.11, 6.539], [8.79, 8.744, 11.516], [3.546, 4.479, 12.201], [0.288, 1.308, 12.549], [8.417, 2.223, 13.04], [5.557, 9.86, 12.578], [1.792, 2.91, 7.877], [9.182, 0.542, 6.228], [4.006, 3.147, 13.174], [7.568, 1.717, 9.851], [9.522, 5.233, 7.638], [6.569, 0.813, 10.732], [1.727, 2.109, 10.501], [10.381, 8.952, 8.974], [7.81, 1.194, 6.724], [5.103, 0.162, 6.761], [3.623, 8.076, 7.307], [10.318, 3.635, 9.455], [8.998, 1.568, 10.605], [5.194, 0.178, 8.368], [0.514, 9.245, 5.704], [6.644, 5.122, 7.311], [0.252, 3.848, 5.812], [9.777, 5.136, 6.05], [5.27, 0.693, 11.699], [0.966, 3.956, 12.137], [8.309, 4.967, 5.329], [5.517, 1.753, 18.804], [5.443, 8.148, 22.703], [5.444, 5.429, 22.519], [1.946, 6.683, 24.1], [1.945, 5.43, 22.519], [0.394, 1.42, 19.792], [9.013, 5.63, 20.388], [5.441, 1.428, 24.092], [7.171, 9.505, 20.85], [3.691, 0.135, 24.457], [3.816, 9.46, 20.746], [7.192, 9.266, 22.989], [0.193, 4.021, 23.006], [1.94, 2.903, 22.71], [7.204, 8.18, 19.316], [7.189, 2.575, 24.526], [8.94, 1.428, 24.095], [8.942, 2.906, 22.714], [7.355, 3.994, 14.949], [3.729, 2.911, 19.353], [6.859, 3.642, 17.227], [7.192, 7.83, 24.522], [1.936, 0.179, 22.505], [8.946, 5.434, 22.525], [8.939, 0.181, 22.506], [1.944, 8.15, 22.702], [0.381, 6.76, 20.206], [0.19, 2.574, 24.528], [5.441, 0.177, 22.505], [3.679, 1.47, 20.734], [3.692, 4.018, 22.999], [3.772, 8.158, 19.104], [0.138, 4.386, 20.956], [5.405, 5.702, 20.438], [3.694, 7.831, 24.521], [1.89, 5.332, 20.371], [7.213, 3.019, 19.256], [1.95, 0.202, 20.312], [8.796, 7.021, 18.83], [3.716, 4.256, 20.907], [5.443, 6.682, 24.101], [7.188, 6.794, 20.758], [3.602, 6.739, 20.534], [8.733, 1.781, 18.678], [7.189, 0.133, 24.462], [3.696, 5.386, 24.474], [5.577, 9.604, 18.771], [8.886, 9.526, 18.836], [2.858, 1.07, 18.412], [3.693, 9.266, 22.985], [5.223, 4.341, 18.904], [1.837, 3.603, 19.217], [7.194, 5.387, 24.479], [8.929, 4.239, 18.964], [8.944, 8.152, 22.711], [0.148, 9.562, 20.808], [9.038, 0.463, 20.262], [5.443, 2.902, 22.707], [0.201, 5.387, 24.482], [1.939, 1.428, 24.093], [7.131, 4.294, 20.834], [5.496, 0.385, 20.422], [10.437, 3.004, 18.225], [3.644, 8.324, 14.593], [0.194, 9.268, 22.987], [0.188, 0.133, 24.462], [8.946, 6.685, 24.107], [0.016, 8.233, 18.92], [7.192, 4.02, 23.004], [5.546, 7.027, 18.823], [3.69, 2.576, 24.522], [0.197, 7.831, 24.521], [1.91, 9.096, 19.013], [7.046, 1.612, 15.877], [3.453, 0.861, 15.994], [9.185, 2.99, 16.369], [3.52, 3.029, 17.157], [5.478, 0.425, 16.881], [7.234, 1.526, 20.673], [5.801, 9.089, 15.769], [2.401, 5.853, 15.845], [4.582, 8.173, 15.774], [3.806, 8.409, 17.067], [8.377, 4.26, 13.179], [1.538, 6.018, 17.104], [1.204, 1.988, 16.782], [0.6, 4.831, 17.304], [0.702, 7.324, 17.177], [3.715, 6.297, 13.851], [2.67, 1.696, 16.981], [4.397, 3.986, 14.484], [8.235, 5.321, 9.98], [7.7, 2.979, 16.081], [2.534, 6.132, 18.345], [6.743, 4.696, 11.989], [4.911, 4.693, 16.658]]}, "notes_on_the_results": {"known_limit": "Where our DFT code holds a lanthanide's 4f shell in the core, it uses pslibrary's PAW files with an added f projector. That projector was set by agreement with VASP, so a repeat in VASP isn't wholly independent. "}, "run_times": ["melt and quench of 2 cells with the learned potential PET-MAD, 64 runs (168 atoms): 2,572 to 6,268 s each on 4 vCPUs (AMD EPYC, Intel Xeon).", "r²SCAN relaxation in our DFT code, 128 runs (168 atoms): 143 to 1,090 s each on 16 vCPUs (AMD EPYC, Intel Xeon).", "HSE06 single point in our DFT code, 4 runs (168 atoms): 658 to 1,428 s each on 16 vCPUs (AMD EPYC, Intel Xeon)."]}